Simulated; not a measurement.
{"formula": "BiCrO3", "space_group": "Pnma", "property": "a calculation that gave no result", "of": {"calculation": "magnetocrystalline anisotropy", "settings": {"functional": "r2SCAN", "self-consistent": false}}, "method": {"name": "magnetocrystalline anisotropy, for the crystal as relaxed in r²SCAN+U (U = 1 eV on Cr)", "program": "dft"}, "notes": ["The remaining notes are on the crystal's structure and ground state.", "The measured crystal that matches it was made under high pressure, and may be only metastable at normal pressure.", "In our tests on oxides, the gap in r²SCAN with a U missed measured ones by 0.5 eV on average, and was about as often too wide as too narrow.", "With spin–orbit coupling a gap in r²SCAN+U is usually too narrow, so it needn't be nearer the real one than the gap without.", "r²SCAN+U can choose the wrong magnetic order, or give one to a crystal that really has none."], "structure": {"cell": {"a": 5.574, "b": 7.741, "c": 5.405}, "sites": [["Bi", "4c", 0.0479, 0.25, 0.4921], ["Cr", "4a", 0, 0, 0], ["O", "4c", 0.4762, 0.25, 0.5879], ["O", "8d", 0.2034, 0.5426, 0.7002]], "relaxed_in": "r²SCAN+U (U = 1 eV on Cr)", "starting_structure": "a measured one from the Crystallography Open Database"}, "ground_state": {"method": "r²SCAN+U", "program": "dft", "energy_above_hull_meV_per_atom": 19, "magnetic_order": "antiferromagnetic"}, "notes_on_the_results": {"notes": ["The anisotropy is not settled, since spin–orbit coupling cants the spins or mixes the levels too strongly for second variation to hold. Second variation gives K = 6.92 MJ/m³, which isn't given as a value. Spin–orbit coupling is added to the collinear state by second variation. In r²SCAN the spin moments within atomic spheres are Cr ±2.38 μB. This calculation leaves out the U, so its moments and gap differ from the ground state's. Without spin–orbit coupling, and on a rough k-mesh, the gap is about 2.2 eV. The finest k-mesh has 432 points, with 133 empty bands and a smearing of 0.05 eV."]}, "run_times": {"this_calculation": ["r²SCAN single point with force-theorem magnetic anisotropy, 2 runs (20 atoms, 54 k-points, spin-polarised): 19 s and 2.0 min (432-point k-mesh for the non-self-consistent bands) on 16 vCPUs.", "pymatgen, Ewald sums of magnetic dipoles: 1 s on 4 vCPUs (AMD EPYC).", "Together these used 37 vCPU-minutes."]}}